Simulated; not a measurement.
{"formula": "LaYMgIn", "space_group": "F-43m", "property": "optical response and colour of a metal", "method": {"name": "r²SCAN", "program": "dft", "known_error": "In our tests on 21 metals, its reflectance near 633 nm missed the measured one by 4 percentage points in the median, but by 19 to 28 in copper, TiN and AuAl₂, and in an earlier test by 38 in VN."}, "notes": ["The spectrum is that of independent particles, without local fields or spin–orbit coupling. The free electrons' damping isn't calculated, but taken as 0.1 eV. The transitions between bands are smeared by 0.1 eV, and their lifetimes, which would smooth peaks and dips, are left out.", "A reflectance is a flat surface's at normal incidence, and the colour is that of its mirror reflection in daylight. They and ε are means over polarisations. The film is free-standing and has that mean ε, and the sunlight is AM1.5G. The sphere is far smaller than the wavelength, and a value for a range is a mean over photon energy. The dip is the lowest clear local minimum from 390 to 750 nm, and its place is only rough.", "r²SCAN misplaces the f levels of La, so the transitions from or to them are unreliable.", "The lowest plasmon is taken as the first energy at which ε₁ rises through zero with an ε₂ under 2, or under 5 if that zero is sharp. The strongest peak of energy loss can lie far higher. Over 8 eV ε₁ often grazes zero, so the plasmon can be many eV wide, and another zero could have counted. Its energy hasn't been tested against measurement."], "structure": {"cell": {"a": 7.727}, "sites": [["La", "4a", 0, 0, 0], ["Y", "4b", 0.5, 0.5, 0.5], ["Mg", "4c", 0.25, 0.25, 0.25], ["In", "4d", 0.75, 0.75, 0.75]], "relaxed_in": "r²SCAN", "starting_structure": "a calculated one from the Alexandria database"}, "values": {"unscreened_plasma_energy_of_free_electrons_eV": 2.53, "lowest_plasmon_eV": 11.62, "interband_onset_eV": null, "reflectance_percent": {"450 nm": 57, "550 nm": 60, "633 nm": 56, "650 nm": 56}, "permittivity_at_633_nm": {"ε1": 1.7, "ε2": 25}, "dip_in_reflectance": {"wavelength_nm": 500, "reflectance_percent": 55}, "interband_ε2": {"0.5 eV": 8.6, "0.75 eV": 43, "1 eV": 31, "1.25 eV": 32, "1.5 eV": 27, "2 eV": 26, "3 eV": 14, "5 eV": 4.2}, "colour_CIELAB": {"L*": 81, "a*": 0, "b*": 2, "C*": 2}, "sunlight_absorbed_by_an_opaque_piece_percent": 43, "daylight_through_a_10_nm_film_percent": 20, "absorption_of_a_small_sphere_in_water_um2_per_um3": {"400 to 700 nm": 15, "700 to 1350 nm": 4.3}, "mean_interband_ε2_from_800_to_2500_nm": 30}, "ground_state": {"method": "r²SCAN", "program": "dft", "energy_above_hull_meV_per_atom": 13, "magnetic_order": "none"}, "notes_on_the_results": {"notes": ["The mean ε₁ first rises through zero at 0.37 eV, but with an ε₂ of 16 that is too damped to count as a plasmon. The lowest zero that is sharp, or has little loss, is the plasmon at 11.62 eV.", "Up to 8 eV, the mean ε₂ of the transitions between bands has local peaks of 42 at 0.8 eV, 5.9 at 4.6 eV and 7.1 at 6.1 eV. It is already over 1 at 0.3 eV, the lowest energy that is looked at, so no onset is given. A clear window, in which it stays under 1 just above the plasmon, is looked for only where the plasmon lies under 5 eV.", "Between 0.5 and 5 eV, a small sphere of it in water absorbs with its most prominent peak at 4.90 eV, where its cross-section for each volume is 104 μm² per μm³ and ε is −1.8 + 4.4i. The sphere's plasmon needs ε₁ near −3.5 and a small ε₂."]}, "run_times": {"this_property": ["r²SCAN single point with independent-particle optics (4 atoms, 8×8×8 k-mesh, 73 bands, k·p interpolation between the k-points): 27 s on 4 vCPUs (AMD EPYC)."]}}